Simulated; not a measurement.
{"formula": "Cs2TeBr6", "space_group": "Fm-3m", "property": "the gap, split-off energies, and Rashba and valley splittings of an insulator", "method": {"name": "a study of the band edges with spin–orbit coupling, starting from the crystal as relaxed in r²SCAN+rVV10", "program": "dft", "settings": {"functional": "r2SCAN"}, "run_in": "r²SCAN with spin–orbit coupling", "as_run": ["The DFT code calculated the crystal again in r²SCAN with spin–orbit coupling, self-consistently and with no atom moved."], "in_general": "The DFT code finds the band edges self-consistently with spin–orbit coupling, on the ground state's structure. A Rashba or other linear coefficient is half the slope at which the spins' branches part, from where time reversal joins them. In r²SCAN, split-off energies lie typically 5% under the measurements in Carrier and Wei (arXiv:cond-mat/0403409). One giant Rashba splitting matches Sakano's photoemission (arXiv:1205.3005). The gaps are too narrow. The DFT code gives the levels and spins. Our own scripts take their differences and slopes, and take the crystal field out of a split-off energy by Hopfield's model."}, "notes": ["The DFT code calculated the crystal again in r²SCAN with spin–orbit coupling, self-consistently and with no atom moved.", "The crystal has an inversion, which with time reversal keeps every level twofold, so no band's spins are split."], "structure": {"cell": {"a": 10.866}, "sites": [["Cs", "8c", 0.25, 0.25, 0.25], ["Te", "4a", 0, 0, 0], ["Br", "24e", 0.2499, 0, 0]], "relaxed_in": "r²SCAN+rVV10", "starting_structure": "a measured one from the Crystallography Open Database"}, "values": {"band_gap_with_spin–orbit_coupling_in_r²SCAN_in_eV": 2.03, "split-off_energy_of_the_valence_edge_in_r²SCAN_in_eV": null, "spin_splitting_at_the_valence_edge_in_r²SCAN_in_meV": 0, "linear_coefficient_of_the_valence_edge's_spin_splitting_in_r²SCAN_in_eV_Å": 0, "share_of_Rashba's_pattern_in_the_valence_edge's_spins_in_r²SCAN_in_%": 0, "share_of_the_valence_edge's_spins_on_one_axis_in_r²SCAN_in_%": null, "overall_share_of_the_valence_edge's_spins_on_one_axis_in_r²SCAN_in_%": null, "split-off_energy_of_the_conduction_edge_in_r²SCAN_in_eV": null, "spin_splitting_at_the_conduction_edge_in_r²SCAN_in_meV": 0, "linear_coefficient_of_the_conduction_edge's_spin_splitting_in_r²SCAN_in_eV_Å": 0, "share_of_Rashba's_pattern_in_the_conduction_edge's_spins_in_r²SCAN_in_%": 0, "share_of_the_conduction_edge's_spins_on_one_axis_in_r²SCAN_in_%": null, "overall_share_of_the_conduction_edge's_spins_on_one_axis_in_r²SCAN_in_%": null, "valley_splitting_of_the_valence_edge_in_r²SCAN_in_meV": 0}, "notes_on_the_results": {"notes": ["Band gap with the coupling: 2.03 eV, indirect, from W to L, against 2.12 eV without it.", "Without the coupling, neither edge is a threefold level that lies clear of the other bands, so no split-off energy is given."]}, "run_times": {"this_calculation": ["r²SCAN single point, 2 runs (9 atoms): 4 s (3×3×3 k-mesh) and 6 s (5×5×5 k-mesh) on 4 vCPUs (Intel Xeon).", "r²SCAN single point with band energies, 2 runs (9 atoms, 3×3×3 k-mesh): 6 s (bands at 13 k-points) and 7 s (bands at 22 k-points) on 4 vCPUs (Intel Xeon).", "r²SCAN+SOC single point with band energies (9 atoms, 3×3×3 k-mesh, with a search for the band edges over many further k-points): 28 s on 16 vCPUs (AMD EPYC).", "Together these used 9.0 vCPU-minutes."]}}